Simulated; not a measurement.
{"formula": "Li3Dy2TmSe6", "space_group": "C2/m", "property": "orbital make-up of the electronic states", "method": {"name": "r²SCAN, with Löwdin's projections of the states", "program": "our DFT code", "known_error": "In our tests on 61 crystals, our DFT code and VASP agreed within 0.05 eV on a centre and 1 point on a share nine times in ten, but another choice of orbitals often changes a share by 10 to 60% of itself, and typically moves a centre by 0.1 eV, or by 0.3 for an early metal's d and 0.7 for a metal's p."}, "notes": ["Our DFT code projects the states on free atoms' orbitals, made orthogonal by Löwdin's method, and our own script averages over energy, so counts and shares are approximate.", "A shell's centre is the mean energy of the middle 80% of its filled states, over all its element's atoms, and its marks are the means around their 10% and 90% points. Its count includes its share of the bonds, so a formally empty shell has one too.", "Energies are from the valence-band top, and states are counted down to −17 eV. A shell may have gaps between its marks, so its centre is a mean and needn't be a level. Weight in a distant band can pull a mark far out, and the centre too.", "The shares of the highest filled and the lowest empty state are means over any states that are degenerate with them. Those within 0.3 eV can differ, since a flatter band nearby can outweigh that state.", "The rest of the states lies in shells that aren't named, such as most elements' outer s, or in no orbital, as between the atoms. Most metals' empty p shells aren't projected on, so their neighbours' counts and shares take in part of that weight.", "The d shells of Dy and Tm are wide enough to take in part of the neighbours' states, so their weight in the filled states can be too high.", "These states are calculated without spin–orbit coupling, which would split Se 4p.", "The remaining notes are on the crystal's structure and ground state.", "Dy and Tm are calculated as trivalent, with their 4f electrons held in the core, so those moments and levels are left out. Their PAW files are pslibrary's, regenerated with an added f projector that was set by agreement with VASP.", "Tm's empty 4f level may really lie below the conduction band, and narrow the gap.", "The gap in r²SCAN is typically 20 to 30% too narrow, by our tests."], "structure": {"cell": {"a": 6.992, "b": 12.112, "c": 6.887, "beta": 109.78}, "sites": [["Li", "2a", 0, 0, 0], ["Li", "4g", 0, 0.3341, 0], ["Dy", "4h", 0, 0.1667, 0.5], ["Tm", "2d", 0, 0.5, 0.5], ["Se", "4i", 0.2533, 0, 0.7499], ["Se", "8j", 0.2485, 0.335, 0.7505]], "relaxed_in": "r²SCAN", "starting_structure": "a calculated one from the Alexandria database"}, "values": {"filled_shells": {"Dy 5d": {"electrons_per_atom": 1.8, "centre_eV": null, "lower_mark_eV": null, "upper_mark_eV": -1.2}, "Tm 5d": {"electrons_per_atom": 1.8, "centre_eV": null, "lower_mark_eV": null, "upper_mark_eV": -1.2}, "Se 4p": {"electrons_per_atom": 4.9, "centre_eV": -1.9, "lower_mark_eV": -3.3, "upper_mark_eV": -0.7}}, "shares_within_0.3_eV_of_the_valence_band_top_percent": {"Se 4p": 96, "Dy 5d": 1, "Tm 5d": 1, "the rest": 2}, "shares_within_0.3_eV_of_the_conduction_band_bottom_percent": {"Dy 5d": 57, "Tm 5d": 24, "Se 4p": 9, "the rest": 9}, "shares_of_the_highest_filled_state_percent": {"Se 4p": 98, "the rest": 2}, "shares_of_the_lowest_empty_state_percent": {"Dy 5d": 59, "Tm 5d": 25, "Se 4p": 8, "the rest": 8}}, "ground_state": {"method": "r²SCAN", "program": "our DFT code", "energy_above_hull_meV_per_atom": 0, "magnetic_order_without_4f_moments": "none"}, "notes_on_the_results": {"notes": ["Part of Dy 5d lies far down, among the s bands, which pull its lower mark down to −11.1 eV, and can pull its centre too, which comes out at −3.04 eV, so neither is given as a value.", "Part of Tm 5d lies far down, among the s bands, which pull its lower mark down to −11.6 eV, and can pull its centre too, which comes out at −3.15 eV, so neither is given as a value."]}, "run_times": {"this_property": ["Our DFT code, r²SCAN single point with density of states (12 atoms, 100 k-points, 900-point k-mesh for the density of states): 20 s on 16 vCPUs (AMD EPYC)."]}}